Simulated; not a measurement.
{"formula": "TaFe2", "space_group": "Fd-3m", "property": "magnetic ground state among collinear orders", "method": {"name": "r²SCAN", "program": "dft", "known_error": "On metals of V to Ni other than oxides and halides in our tests, it told rightly whether a magnet has a net moment or is an antiferromagnet in 82 of 96, made strong magnets' net moments 14% too large on average, and gave moments to 13 of 22 that have no magnetic order. Its competing phases and elements may have used any of our builds. Put on one zero, their energies agreed within 0.13 meV per atom in nine of ten, but about one magnetic run in fifty ended in another state."}, "notes": ["The moments are spins alone, and a site's is that within a sphere whose radius is about 0.4 of its atom's shortest bond.", "The values with spin–orbit coupling rest on a further run, with no atom moved and the spins started along c. All the others leave it out.", "The polarisation is averaged over about 0.1 eV.", "Moments that are too large can reverse the polarisation's sign, as they do in iron.", "In our tests r²SCAN made most magnetic metals' net moments too large, a few by over half. A weak moment can be several times too large, and even a large one may not be real."], "caution": "Some of these results are doubtful; see the notes after them.", "values": {"magnetic_order": "ferromagnetic", "kind_of_order_is_decided_in_this_method": true, "net_moment_μB_per_formula_unit": 4.16, "magnetisation_T": 1.2, "site_moments_μB": {"Ta": -0.26, "Fe": 2.39}, "spin_polarisation_at_fermi_level_percent": 41, "with_spin_orbit": {"sizes_of_spin_moments_μB": {"Ta": 0.28, "Fe": 2.36}, "net_spin_moment_μB_per_formula_unit": 4.09}, "without_it_on_the_same_k_points": {"sizes_of_spin_moments_μB": {"Ta": 0.27, "Fe": 2.37}, "net_spin_moment_μB_per_formula_unit": 4.11}, "list_of_orders": [{"order": "parallel spins", "energy_meV_per_magnetic_atom": 0}, {"order": "spins opposed in 1/4 of the Fe–Fe pairs at 2.42 Å and half at 4.20 Å", "energy_meV_per_magnetic_atom": 40}, {"order": "spins opposed in 1/3 of the Fe–Fe pairs at 2.42 Å and 2/3 at 4.20 Å", "energy_meV_per_magnetic_atom": 116}, {"order": "spins opposed in 2/3 of the Fe–Fe pairs at 2.42 Å and 2/3 at 4.20 Å", "energy_meV_per_magnetic_atom": 218}]}, "structure": {"origin_choice": 2, "cell": {"a": 6.854}, "sites": [["Ta", "8a", 0.125, 0.125, 0.125], ["Fe", "16d", 0.5, 0.5, 0.5]], "relaxed_in": "r²SCAN", "starting_structure": "a calculated one from the Open Quantum Materials Database"}, "ground_state": {"method": "r²SCAN", "program": "dft", "energy_above_hull_meV_per_atom": 0}, "notes_on_the_results": {"notes": ["By their coarse meshes of k-points, the list's energies can be several meV off.", "The opposed moments on Ta are too small to count in the order's name, and over 0.5 μB they would make it ferrimagnetic.", "This is the lowest state found from 11 collinear starts. The list's distances and energies, per Fe, are from rougher runs with fewer k-points, on the structure relaxed from parallel spins. With the two compared states relaxed and with the full k-points, the best other state lies 35 meV per Fe higher. The list leaves out further states, from +233 up."]}}